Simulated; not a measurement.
{"formula": "MoCr2Ga", "space_group": "Ama2", "property": "magnetocrystalline anisotropy and orbital moments", "method": {"name": "r²SCAN with spin–orbit coupling, in the projected form, by second variation, summed by tetrahedra, without the spins' canting", "program": "dft", "known_error": "On 20 ferromagnetic metals in our tests, given their measured structures and orders, it had the measured easy direction for 16 and the anisotropy constant within a factor of two for 10, but another order can reverse its sign. r²SCAN has no unique form for spins that can tilt. On 60 random magnets with small cells, in the DFT code but with smearing, older PAW data and coarser k-meshes, the spin–orbit part in its multicollinear form, which we trust less, differed from the projected form's by a median of 21%, and had the other sign for 6."}, "notes": ["The anisotropy is for 0 K, and includes the dipolar energy. We haven't tested the orbital moments against measurements.", "The remaining notes are on the crystal's structure and ground state.", "r²SCAN puts the magnetic metals Cr, Fe and Co too low in energy beside many of their compounds, so one that has been made can seem unstable, most of all where that element is among its competing phases.", "r²SCAN can give a metal moments that are too large, or that the real one lacks, and can choose the wrong order."], "caution": "Some of these results are doubtful; see the notes after them.", "structure": {"cell": {"a": 4.779, "b": 6.745, "c": 6.819}, "sites": [["Mo", "4b", 0.25, 0.1235, 0], ["Cr", "4a", 0, 0, 0.3713], ["Cr", "4b", 0.25, 0.3717, 0.2517], ["Ga", "4b", 0.25, 0.243, 0.6249]], "relaxed_in": "r²SCAN", "starting_structure": "a calculated one from the Open Quantum Materials Database"}, "values": {"anisotropy_constant_MJ_per_m3": 0.21, "anisotropy_energy_meV_per_magnetic_atom": 0.036, "easy_axis": "[0.44 0 1]", "hard_axis": "b", "direction_is_clear_of_the_k_point_error": true, "orbital_moments_μB": {"spins along [0.44 0 1]": {"Cr1": -0.011, "Cr2": -0.011}, "spins along [1 0 −0.22]": {"Cr1": -0.01, "Cr2": -0.015}}}, "ground_state": {"method": "r²SCAN", "program": "dft", "energy_above_hull_meV_per_atom": 133, "magnetic_order": "antiferromagnetic"}, "notes_on_the_results": {"notes": ["In the calculated order, spins are opposed in all of the Cr1–Cr1 pairs at 2.39 Å and in half of the Cr1–Cr2 pairs at 2.89 Å. An element's sites are numbered as they come in the structure. The real crystal's pattern can be another.", "Spin–orbit coupling is added to the collinear state by second variation. In r²SCAN the spin moments within atomic spheres are Mo ±0.32, Cr1 ±2.37, Cr2 ±1.88 μB. The magnetic atoms are taken to be those of Cr1 and Cr2.", "The easiest direction is [0.44 0 1]. Spins along [1 0 −0.22] cost 0.0361 meV per magnetic atom more, and along b, the hardest, 0.0597. The barrier between the first two is K = 0.211 MJ/m³, to within about 0.047 from the k-points and how they are summed. The order has less symmetry than the crystal, and these directions are for one of its domains.", "In meV per magnetic atom, the energy along [1 0 −0.22] less that along [0.44 0 1] is made of +0.0046 from spin–orbit coupling in second variation with smearing, −0.0020 from removing the smearing and +0.0334 from the dipolar fields between the atoms (without a sample's shape). Half the change in each element's spin–orbit energy is Mo +0.0157, Cr −0.0198, Ga +0.0082. That splits what two elements cause together equally between them, and would add up to the first part if second order were exact.", "Orbital moments are means over a site's atoms, projected on orthogonalised (Löwdin) atomic orbitals, in second variation, and positive where parallel to the atom's spin.", "The elements' parts nearly cancel, so second variation may be far off a self-consistent result.", "The dipolar part is summed over the spin density of the run without spin–orbit coupling. It leaves out each atom's field on itself, taking an atom to be all the points that lie nearest to it. With touching spheres as the atoms, it would be +0.0343 meV per magnetic atom, in place of +0.0334.", "In its projected form, r²SCAN sees the spin density only along the direction that is being tested, so a tilt of the spins away from that direction has no exchange field. Symmetry lets the spins cant when they lie along some of these directions. The projected form leaves out the energy of that canting, which can exceed the whole anisotropy, and reverse its sign.", "The finest k-mesh has 10,935 points. The directions' energies are summed on it by tetrahedra, which have no smearing but converge more slowly with the k-mesh. The density, the spin and orbital moments and the elements' shares have a Gaussian smearing of 0.1 eV. The PAW data and the cutoff, of 528 eV, are the defaults of the DFT code.", "The remaining notes are on the crystal's structure and ground state.", "In its magnetic order, a distortion strains the crystal by up to 0.5% and shifts atoms by up to 0.02 Å, which is averaged out in the structure that is given."]}, "run_times": {"this_property": ["r²SCAN single point (8 atoms, 405 k-points, spin-polarised): 97 s on 8 vCPUs (Intel Xeon).", "NumPy and SciPy, dipolar sum over the spin density: 4 s on 8 vCPUs (Intel Xeon).", "r²SCAN single point with force-theorem magnetic anisotropy, continued from the converged state, 2 runs (8 atoms, 405 k-points, spin-polarised): 18 min (3,240-point k-mesh for the non-self-consistent bands) and 51 min (10,935-point k-mesh for the non-self-consistent bands) on 8 vCPUs (Intel Xeon).", "Together these used 9.5 vCPU-hours."]}}